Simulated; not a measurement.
{"formula": "Cs2LiScCl6", "space_group": "Fm-3m", "property": "relaxed structure and formation energy", "method": {"name": "r²SCAN+rVV10", "program": "dft"}, "notes": ["A learned potential took the relaxation's first steps, and DFT finished it. No distortion of lower symmetry was looked for, except any that an order of spins or orbitals brings, so the crystal may be unstable against one.", "The hull is built from a list of measured and predicted phases of these elements, in the same method. Most of those were relaxed by a learned potential and then loosely by DFT, which in a few left the potential's cell as it was.", "In our tests the cohesive energies of 22 transition metals missed by 0.4 eV per atom on average, and a compound carries its elements' errors in proportion.", "The formation energy is relative to bcc Cs, bcc Li, hcp Sc (ferromagnetic in r²SCAN+rVV10, unlike the real metal; the moments lower that metal by about 40 meV per Sc atom) and Cl₂ molecules.", "The relaxed crystal is itself among the listed phases, one from the Materials Project.", "The gap of a halide in r²SCAN+rVV10 is typically 25 to 35% too narrow, by our tests."], "values": {"formation_energy_eV_per_atom": -2.466, "energy_above_hull_meV_per_atom": 0, "cohesive_energy_eV_per_atom": 3.99, "band_gap_eV": 4.24, "gap_is_direct": true, "least_direct_gap_eV": 4.24, "density_g_per_cm3": 3.34, "volume_Å3_per_atom": 26.34, "magnetic_order": "none", "dimensions_of_bonding": 3, "is_polar": false, "nearest_neighbours_Å": {"Sc–Cl": 2.49, "Li–Cl": 2.6, "Cs–Cl": 3.6}, "neighbours": {"Cs": "12 Cl at 3.60 Å [CsCl₁₂ cuboctahedron]", "Li": "6 Cl at 2.60 Å [LiCl₆ octahedron]", "Sc": "6 Cl at 2.49 Å [ScCl₆ octahedron]", "Cl": "1 Sc at 2.49 Å, 1 Li at 2.60 Å and 4 Cs at 3.60 Å"}, "lowest_mixture_of_other_formulas": [{"formula": "Cs3Sc2Cl9", "space_group": "R-3c", "share_of_atoms": 0.467, "formation_energy_eV_per_atom": -2.547, "structure_is_from": "the Materials Project"}, {"formula": "Cs3ScCl6", "space_group": "C2/c", "share_of_atoms": 0.333, "formation_energy_eV_per_atom": -2.495, "structure_is_from": "the Materials Project"}, {"formula": "LiCl", "space_group": "Fm-3m", "share_of_atoms": 0.2, "formation_energy_eV_per_atom": -2.126, "structure_is_from": "the Materials Project"}], "energy_above_that_mixture_meV_per_atom": -21}, "measured": ["Measured on Cs2LiScCl6 (R-3m): volume 27.66 Å³/atom (diffraction)."], "structure": {"cell": {"a": 10.176}, "sites": [["Cs", "8c", 0.25, 0.25, 0.25], ["Li", "4a", 0, 0, 0], ["Sc", "4b", 0.5, 0.5, 0.5], ["Cl", "24e", 0.2551, 0, 0]], "relaxed_in": "r²SCAN+rVV10", "before_relaxation": {"source": "a calculated one from the Open Quantum Materials Database", "space_group": "Fm-3m", "cell": {"a": 10.3}, "sites": [["Cs", "8c", 0.25, 0.25, 0.25], ["Li", "4a", 0, 0, 0], ["Sc", "4b", 0.5, 0.5, 0.5], ["Cl", "24e", 0.2568, 0, 0]]}}, "notes_on_the_results": {"notes": ["Through its 6 Cl, Li shares corners with 6 Sc. Through its 6 Cl, Sc shares corners with 6 Li. That count leaves out Cs.", "Another structure of this formula, a measured one (COD 4344489) in space group R-3m, lies 2 meV per atom below the crystal, which counts as a tie, and its volume is about 2% larger.", "No moments survive from a start with parallel spins.", "The band gap is direct, at Γ."], "on_the_method": {"known_error": "On compounds with a large volume per atom in our tests, it missed measured formation enthalpies by 0.06 eV per atom and volumes by 1.7% on average. Its competing phases and elements may have used any of our builds. Put on one zero, their energies agreed within 0.13 meV per atom in nine of ten, but about one magnetic run in fifty ended in another state."}}, "run_times": {"relaxation_and_ground_state": ["The learned potential PET-MAD, first guess at the structure, which DFT may not use (10 atoms): 13 s on 4 vCPUs (AMD EPYC).", "r²SCAN+rVV10 single point, 2 runs (10 atoms): 10 s (6×6×6 k-mesh) and 12 s (4×4×4 k-mesh, spin-polarised) on 4 vCPUs (Intel Xeon).", "r²SCAN+rVV10 relaxation (10 atoms, 4×4×4 k-mesh, 5 steps): 14 s on 4 vCPUs (Intel Xeon).", "r²SCAN+rVV10 single point with band energies, 2 runs (10 atoms, 4×4×4 k-mesh): 8 s (bands at 2 k-points) and 10 s (bands at 20 k-points) on 4 vCPUs (Intel Xeon).", "Together these used 4.5 vCPU-minutes."]}}